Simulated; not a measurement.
{"formula": "NiGeTe4", "space_group": "P2/m", "property": "electric field gradients and quadrupole couplings", "method": {"name": "r²SCAN+rVV10", "program": "our DFT code", "known_error": "In our tests on 74 crystals, 83 quadrupole couplings of various elements lay typically 10% from the measured ones, and within 25% four times in five, though small ones can be far off."}, "notes": ["The gradients are for atoms at rest. Vzz is the tensor's principal value of largest size. A coupling is the size of eQVzz/h, for the isotope's tabulated quadrupole moment Q (Stone, IAEA, INDC(NDS)-0833, 2021). A site's number counts its element's sites in the structure's order.", "Spin–orbit coupling is left out, which can move the gradients at and beside Te. In our tests it moved some heavy elements' by next to nothing, and Bi's in Bi₂Se₃ by over half.", "The gradient at Ni is less sure than the known error says. In our repeats of gradients over 0.3 × 10²¹ V/m² that passed our other checks, our DFT code's and VASP's sizes differed by over a quarter at 17 of 48 sites of Ni and 12 of 44 of Ir, against 4% of all others."], "caution": "Some of these results are doubtful; see the notes after them.", "values": {"sites": {"Ni": {"Vzz_1e21_V_per_m2": 1.34, "asymmetry": 0.78, "isotope": "61Ni", "quadrupole_coupling_size_MHz": 5.26, "highest_NQR_line_MHz": 2.88}, "Ge": {"Vzz_1e21_V_per_m2": 2.13, "asymmetry": 0.2, "Vzz_axis": "at 68° to its shortest bond (to Te)", "isotope": "73Ge", "quadrupole_coupling_size_MHz": 10.1, "highest_NQR_line_MHz": 1.68}, "Te1": {"Vzz_1e21_V_per_m2": 9.13, "asymmetry": 0.63}, "Te2": {"Vzz_1e21_V_per_m2": 7.5, "asymmetry": 0.54}}}, "structure": {"cell": {"a": 6.37, "b": 3.872, "c": 6.654, "beta": 110.89}, "sites": [["Ni", "1a", 0, 0, 0], ["Ge", "1f", 0, 0.5, 0.5], ["Te", "2m", 0.2621, 0, 0.7798], ["Te", "2n", 0.2434, 0.5, 0.2266]], "relaxed_in": "r²SCAN+rVV10", "starting_structure": "a calculated one from the Alexandria database"}, "ground_state": {"method": "r²SCAN+rVV10", "program": "our DFT code", "energy_above_hull_meV_per_atom": 88, "magnetic_order": "none"}, "notes_on_the_results": {"notes": ["By Löwdin's projections, Ge's p orbital along the axis of Vzz holds 0.82 electrons, and the two across it 0.84 each on average. These counts move charge from anions to cations, so they compare only between sites with like neighbours, and to about 0.03 electron. In our tests an imbalance of under 0.2 electron followed the gradient poorly.", "At Ni, Te1 and Te2, a coarser mesh of k-points may change the gradient by up to a quarter, or by 0.04 × 10²¹ V/m² where it is small."]}, "run_times": {"this_property": ["Our DFT code, r²SCAN+rVV10 single point with electric field gradients, 2 runs (6 atoms): 27 s (1,260 k-points) and 58 s (2,640 k-points) on 16 vCPUs (Intel Xeon).", "Our DFT code, r²SCAN+rVV10 single point (6 atoms, 560 k-points): 12 s on 16 vCPUs (Intel Xeon).", "Together these used 26 vCPU-minutes."]}}